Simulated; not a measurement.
{"formula": "Y3Rh9B2As", "space_group": "P-3m1", "property": "orbital make-up of the electronic states", "method": {"name": "r²SCAN, with Löwdin's projections of the states", "program": "our DFT code", "known_error": "In our tests on 61 crystals, our DFT code and VASP agreed within 0.05 eV on a centre and 1 point on a share nine times in ten, but another choice of orbitals often changes a share by 10 to 60% of itself, and typically moves a centre by 0.1 eV, or by 0.3 for an early metal's d and 0.7 for a metal's p."}, "notes": ["Our DFT code projects the states on free atoms' orbitals, made orthogonal by Löwdin's method, and our own script averages over energy, so counts and shares are approximate.", "A shell's centre is the mean energy of the middle 80% of its filled states, over all its element's atoms, and its marks are the means around their 10% and 90% points. Its count includes its share of the bonds, so a formally empty shell has one too.", "Energies are from the Fermi level, and states are counted down to −12 eV, or −17 for Y 4d, B 2p, As 4s and As 4p. A shell may have gaps between its marks, so its centre is a mean and needn't be a level. Weight in a distant band can pull a mark far out, and the centre too.", "Densities of states are of both spins, and are converged to about 5%, except beside narrow peaks and in dips. Those at the Fermi level are averaged over about 0.1 eV, so beside a steep edge they take in its tail.", "The rest of the states lies in shells that aren't named, such as most elements' outer s, or in no orbital, as between the atoms. Most metals' empty p shells aren't projected on, so their neighbours' counts and shares take in part of that weight.", "The d shell of Y is wide enough to take in part of the neighbours' states, so its weight in the filled states and at the Fermi level can be too high."], "structure": {"cell": {"a": 6.061, "c": 7.442}, "sites": [["Y", "1a", 0, 0, 0], ["Y", "2d", "1/3", "2/3", 0.3309], ["Rh", "3e", 0.5, 0, 0], ["Rh", "6i", 0.1776, 0.8224, 0.6826], ["B", "2d", "1/3", "2/3", 0.8553], ["As", "1b", 0, 0, 0.5]], "relaxed_in": "r²SCAN", "starting_structure": "a calculated one from the Alexandria database"}, "values": {"filled_shells": {"Y 4d": {"electrons_per_atom": 1.8, "centre_eV": -2.58, "lower_mark_eV": -4.7, "upper_mark_eV": -1.0}, "Rh 4d": {"electrons_per_atom": 8.3, "centre_eV": -2.46, "lower_mark_eV": -4.9, "upper_mark_eV": -0.8}, "B 2p": {"electrons_per_atom": 2.4, "centre_eV": -4.55, "lower_mark_eV": -6.3, "upper_mark_eV": -1.7}, "As 4s": {"electrons_per_atom": 1.4, "centre_eV": -13.04, "lower_mark_eV": -13.2, "upper_mark_eV": -9.1}, "As 4p": {"electrons_per_atom": 3.3, "centre_eV": -5.3, "lower_mark_eV": -6.6, "upper_mark_eV": -2.2}}, "states_at_the_fermi_level_per_eV_per_atom": 0.58, "mean_states_per_eV_per_atom_in_ranges_from_the_fermi_level": {"−1.5 to 0 eV": 1.05, "−0.3 to 0 eV": 0.79, "0 to 0.3 eV": 0.21, "0 to 1.5 eV": 0.38}, "shares_at_the_fermi_level_percent": {"Rh 4d": 95, "Y 4d": 1, "the rest": 3}, "states_at_the_fermi_level_per_eV_per_atom_of_its_element": {"Y 4d": 0.035, "Rh 4d": 0.92, "B 2p": 0.015, "As 4s": 0.001, "As 4p": 0.014}}, "ground_state": {"method": "r²SCAN", "program": "our DFT code", "energy_above_hull_meV_per_atom": 84, "magnetic_order": "none"}, "notes_on_the_results": {"notes": ["Within 1.5 eV of the Fermi level the density of states, per eV and atom and averaged over about 0.1 eV, is highest (1.92) at −1.25 eV. Within 1.5 eV of the Fermi level it is lowest (0.050) at +0.30 eV."]}, "run_times": {"this_property": ["Our DFT code, r²SCAN single point with density of states (15 atoms, 245 k-points, 1,521-point k-mesh for the density of states): 21 s on 16 vCPUs (AMD EPYC)."]}}